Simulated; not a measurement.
{"formula": "TlNp2F8", "space_group": "C2/m", "property": "band gap", "method": {"name": "HSE06, without phonons or spin–orbit coupling", "program": "dft", "known_error": "We have no test on such magnets, and in our tests on four magnetic dioxides of actinides HSE06 missed the measured gap by 0.3 eV on average."}, "notes": ["The least direct gap is taken within one spin.", "Spin–orbit coupling, which is left out, may narrow or close this gap.", "In our tests on 202 insulators with thallium, it took 0.15 eV off the gap in the median, and up to 1.0.", "HSE06 with spin–orbit coupling isn't set up here for magnets.", "Coordinates of k are in the reciprocal axes of the conventional cell.", "The remaining notes are on the crystal's structure and ground state.", "A partly filled 5f shell has several states in r²SCAN, and a calculation can end in one that is up to 0.1 eV per atom above the lowest, with another gap and another ranking of the magnetic orders.", "The ground state's moments on neptunium are the spins alone, without the orbital moments that spin–orbit coupling brings. The real moments on neptunium, and their order, may be quite different, or they may vanish.", "r²SCAN can give a metal moments that are too large, or that the real one lacks, and can choose the wrong order."], "caution": "The crystal's structure or ground state is in some doubt; see the notes after the results.", "structure": {"cell": {"a": 7.187, "b": 11.025, "c": 4.461, "beta": 99.27}, "sites": [["Tl", "2a", 0, 0, 0], ["Np", "4h", 0, 0.3237, 0.5], ["F", "4g", 0, 0.2648, 0], ["F", "4i", 0.3998, 0, 0.235], ["F", "8j", 0.1911, 0.1467, 0.5724]], "relaxed_in": "r²SCAN", "starting_structure": "a calculated one from the Alexandria database"}, "values": {"band_gap_eV": 0.3, "gap_type": "indirect", "valence_top_at": "zone-boundary point k = (0.5, 0.5, −0.5)", "conduction_bottom_at": "zone-boundary point k = (0, 1, 0)", "least_direct_gap_eV": 0.35, "least_direct_gap_at": "zone-boundary point k = (0, 1, 0)", "band_gap_with_spin_orbit_eV": null}, "ground_state": {"method": "r²SCAN", "program": "dft", "energy_above_hull_meV_per_atom": 12, "band_gap_eV": 0.0, "band_gap_with_spin_orbit_eV": 0.0, "magnetic_order": "ferromagnetic", "kind_of_order_is_decided_in_this_method": false}, "notes_on_the_results": {"notes": ["Both edges belong to the majority spin.", "The remaining notes are on the crystal's structure and ground state.", "The magnetic order is undecided, since the lowest states are too close to rank with confidence.", "A distortion to a lower symmetry strains the crystal by up to 0.9% and shifts atoms by up to 0.07 Å, which is averaged out in the structure that is given.", "The ground state's Fermi level lies about 0.1 eV above a gap of about 0.5 eV, with 1 electron between them for every 11 atoms, and about 0.1 eV below a gap of about 1.1 eV, with 1 hole between them for every 11 atoms. r²SCAN puts the filled 5f levels of neptunium too high and the empty ones too low, which can close a gap, and then makes its magnetic order unreliable. Such salts are usually insulators, so the real crystal may well have a gap."]}, "run_times": {"this_property": ["HSE06 single point with band energies, 3 runs (11 atoms, 96 k-points, spin-polarised): from 8.3 min (bands at 7 k-points) to 14 min (bands at 3 k-points) on 16 vCPUs, summing to 32 min.", "PBEsol+U single point, 2 runs (11 atoms, 18 k-points, spin-polarised): 20 to 61 s each on 4 vCPUs (Intel Xeon).", "PBEsol+U search for the lowest filling of the orbitals (11 atoms, 18 k-points, spin-polarised, light settings): 80 s on 4 vCPUs (Intel Xeon).", "Together these used 8.8 vCPU-hours."]}}